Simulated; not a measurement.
{"formula": "La5Zn3", "space_group": "P4/mmm", "property": "magnetic moments under pressure", "method": {"name": "r²SCAN, from cells of slightly less and more volume with the shape and atoms relaxed, at 0 K", "program": "dft", "known_error": "In our tests of r²SCAN on three strongly magnetic metals, the net moment's fall with pressure was within 12% of the measured one in two of them, but three times too small in YFe₂, and in 29 crystals whose d ln m/d ln V was 1 or more, another meta-GGA found no magnetic order in half, and typically differed by a factor of two in the rest."}, "notes": ["The remaining notes are on the crystal's structure and ground state.", "r²SCAN can give a metal moments that are too large, or that the real one lacks, and can choose the wrong order."], "caution": "The crystal's structure or ground state is in some doubt; see the notes after the results.", "structure": {"cell": {"a": 3.823, "c": 16.049}, "sites": [["La", "1a", 0, 0, 0], ["La", "2g", 0, 0, 0.2233], ["La", "2h", 0.5, 0.5, 0.3905], ["Zn", "1b", 0, 0, 0.5], ["Zn", "2h", 0.5, 0.5, 0.1161]], "relaxed_in": "r²SCAN", "starting_structure": "a calculated one from the Alexandria database"}, "values": {"log_moment_slope_with_log_volume": 1.26, "hydrostatic_bulk_modulus_GPa": 37.0}, "ground_state": {"method": "r²SCAN", "program": "dft", "energy_above_hull_meV_per_atom": 3, "magnetic_order": "ferrimagnetic", "kind_of_order_is_decided_in_this_method": false}, "notes_on_the_results": {"notes": ["With 2% less and more volume (steps of 0.02 in ln V), and the shape and atoms relaxed, in the same magnetic order, the pressure changes by +0.76 and −0.72 GPa, which is a bulk modulus of 37.0 GPa. Each 1% of volume changes a by 0.27% and c by 0.45%.", "The integral of the spin density's size, which is 0.34 μB per atom, changes by −2.82% when squeezed and by +2.22% when stretched, so d ln m/d ln V is 1.26. The net moment changes by −0.023 and +0.017 μB per formula unit.", "The remaining notes are on the crystal's structure and ground state.", "The magnetic order is undecided, since the lowest states are too close to rank with confidence."]}, "run_times": {"this_property": ["r²SCAN relaxation in a fixed cell, 5 runs (8 atoms, 507 k-points, spin-polarised): from 18 s (1 step) to 43 s (2 steps) on 16 vCPUs, summing to 2.3 min."]}}